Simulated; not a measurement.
{"formula": "Ba2BiPdO6", "space_group": "C2/m", "property": "relaxed structure and formation energy", "method": {"name": "r²SCAN", "program": "dft", "known_error": "On oxides and halides in our tests, it missed measured formation enthalpies by 0.07 eV per atom and volumes by 1% on average. Its competing phases and elements may have used any of our builds. Put on one zero, their energies agreed within 0.13 meV per atom in nine of ten, but about one magnetic run in fifty ended in another state."}, "notes": ["A learned potential took the relaxation's first steps, and DFT finished it. No distortion of lower symmetry was looked for, except any that an order of spins or orbitals brings, so the crystal may be unstable against one.", "The values with spin–orbit coupling rest on a further run, with no atom moved and the spins started along c. All the others leave it out. In our tests on four compounds of Pb, formation energies lay 0.12 eV per atom below measured enthalpies on average without the coupling, and 0.03 below with it.", "The hull is built from a list of measured and predicted phases of these elements, in the same method. Most of those were relaxed by a learned potential and then loosely by DFT, which in a few left the potential's cell as it was.", "In our tests the cohesive energies of 22 transition metals missed by 0.4 eV per atom on average, and a compound carries its elements' errors in proportion.", "Without spin–orbit coupling, which lowers free atoms of Tl, Pb, Bi and Po, the cohesive energy is too high.", "A label such as O1 counts that element's sites, in the structure's order.", "Our list of phases has no other structure of this formula, so none was compared.", "Its gap is called direct or indirect in the zone of the magnetic cell, which is twice as large as the crystal's primitive cell and folds its bands.", "r²SCAN can choose the wrong magnetic order, or give one to a crystal that really has none."], "caution": "Some of these results are doubtful; see the notes after them.", "structure": {"cell": {"a": 11.638, "b": 5.665, "c": 5.243, "beta": 110.73}, "sites": [["Ba", "4i", 0.2689, 0, 0.7883], ["Bi", "2a", 0, 0, 0], ["Pd", "2d", 0, 0.5, 0.5], ["O", "4i", 0.1807, 0, 0.2524], ["O", "8j", 0.0668, 0.26, 0.7824]], "relaxed_in": "r²SCAN", "before_relaxation": {"source": "a calculated one from the Alexandria database", "space_group": "C2/m", "cell": {"a": 11.903, "b": 5.744, "c": 5.314, "beta": 110.88}, "sites": [["Ba", "4i", 0.2669, 0, 0.7877], ["Bi", "2a", 0, 0, 0], ["Pd", "2d", 0, 0.5, 0.5], ["O", "4i", 0.182, 0, 0.2529], ["O", "8j", 0.0683, 0.2609, 0.7836]]}}, "values": {"formation_energy_eV_per_atom": -1.718, "energy_above_hull_meV_per_atom": 112, "cohesive_energy_eV_per_atom": 4.47, "band_gap_eV": 0.34, "gap_is_direct": false, "least_direct_gap_eV": 0.49, "density_g_per_cm3": 7.05, "volume_Å3_per_atom": 16.16, "magnetic_order": "antiferromagnetic", "kind_of_order_is_decided_in_this_method": true, "net_moment_μB_per_formula_unit": 0.0, "formation_energy_with_spin_orbit_eV_per_atom": -1.673, "band_gap_with_spin_orbit_eV": 0.31, "dimensions_of_bonding": 3, "is_polar": false, "nearest_neighbours_Å": {"Pd–O": 1.96, "Bi–O": 2.05, "Ba–O": 2.63}, "neighbours": {"Ba": "8 O at 2.63 to 2.96 Å", "Bi": "6 O (2 at 2.05 and 4 at 2.17 Å) [BiO₆ octahedron, angles 82 to 98°]", "Pd": "4 O at 1.96 Å [PdO₄ square]", "O1": "1 Bi at 2.05 Å and 4 Ba (1 at 2.63, 2 at 2.92 and 1 at 2.96 Å)", "O2": "1 Pd at 1.96 Å, 1 Bi at 2.17 Å (Pd–O–Bi 139°) and 2 Ba at 2.74 and 2.77 Å"}, "shortest_distances_of_other_pairs_Å": {"Ba–Pd": 3.52, "Ba–Bi": 3.67, "Ba–Ba": 3.72, "Bi–Pd": 3.86}, "lowest_mixture_of_other_formulas": [{"formula": "BaBiO3", "space_group": "C2/m", "share_of_atoms": 0.5, "formation_energy_eV_per_atom": -1.995, "structure_is_from": "the Materials Project"}, {"formula": "BaPdO3", "space_group": "P6_3cm", "share_of_atoms": 0.5, "formation_energy_eV_per_atom": -1.664, "structure_is_by_analogy": true}], "energy_above_that_mixture_meV_per_atom": 112}, "notes_on_the_results": {"notes": ["Through its 8 O, Ba shares faces with 2 Ba and 1 Bi, edges with 2 Ba, 2 Bi and 1 Pd, and corners with 4 Ba, 1 Bi and 2 Pd. Through its 6 O, Bi shares faces with 2 Ba, edges with 4 Ba, and corners with 2 Ba and 4 Pd. Through its 4 O, Pd shares edges with 2 Ba, and corners with 4 Ba and 4 Bi.", "The formation energy is relative to bcc Ba, rhombohedral Bi, fcc Pd (ferromagnetic in r²SCAN, unlike the real metal; the moments lower that metal by about 10 meV per Pd atom) and O₂ molecules.", "Spin–orbit coupling changes the gap by at most a third, and on average narrows the direct gaps by under a third of the least one, so the bands are taken not to be inverted by it.", "Without a U, the gap in r²SCAN of a compound with moments on an open d shell can be several times too narrow."]}, "run_times": {"relaxation_and_ground_state": ["The learned potential PET-MAD, first guess at the structure, which DFT may not use (10 atoms): 15 s on 4 vCPUs (AMD EPYC).", "r²SCAN single point, 2 runs (10 atoms): 15 s (60 k-points, spin-polarised) and 17 s (180 k-points, light settings) on 4 vCPUs (AMD EPYC).", "r²SCAN single point, 12 runs (spin-polarised): from 7 s (10 atoms, 180 k-points, light settings) to 50 s (20 atoms, 300 k-points) on 16 vCPUs (AMD EPYC), summing to 3.2 min.", "r²SCAN relaxation, 2 runs (spin-polarised): 17 s (10 atoms, 245 k-points, 5 steps) and 66 s (20 atoms, 300 k-points, 4 steps) on 16 vCPUs (AMD EPYC).", "r²SCAN single point with band energies, 3 runs (20 atoms, spin-polarised): from 15 s (48 k-points, bands at 13 k-points) to 89 s (300 k-points, bands at 245 k-points) on 16 vCPUs (AMD EPYC), summing to 2.8 min.", "r²SCAN+SOC single point with band energies, 2 runs (20 atoms, 48 k-points): 46 s (bands at 13 k-points) and 53 s (with a search for the band edges over many further k-points) on 16 vCPUs (AMD EPYC).", "Together these used 2.5 vCPU-hours."]}}